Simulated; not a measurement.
{"formula": "HgIn2Te4", "space_group": "I-42m", "property": "the electronic and static permittivities, Born charges and optical vibrations at Γ", "method": {"name": "the dielectric response, starting from the crystal as relaxed in r²SCAN0", "program": "our DFT code", "run_in": "r²SCAN0", "by_quantity": ["birefringence: r²SCAN0, of the electrons alone, at long wavelengths; in size", "refractive index: r²SCAN0, of the electrons alone, at long wavelengths"], "in_general": "Perturbation theory gives the electronic permittivity and, except in most magnets, the Born charges. Where it can't take the ground state's functional, another stands in. Harmonic vibrations give the ions' part. Against measurements, r²SCAN's electronic permittivity was typically 5% off (HSE06's 2%), at worst 31% high or 66% low, and the top frequency 3%. Across 120 crystals, r²SCAN's static permittivity was typically 4% off below 20, and 21% above. Our DFT code gives the electrons' response and force constants. A repeat uses VASP. Our own scripts take slopes where runs give only forces or Berry phases, impose symmetry and sum rules, find the modes, and apply Gonze and Lee's formulas.", "caveats": ["Our DFT code calculated the response to a field and the vibrations at Γ by perturbation theory in r²SCAN0, for the relaxed crystal. The force constants come from a coarser k-mesh than usual, and are corrected by the change that r²SCAN shows between the two. The field's k-mesh was a little too coarse. So the response is corrected by two thirds of the change that r²SCAN shows from that mesh to a converged one, since HSE06's electronic permittivity changed by about that share in our tests.", "Two orderings of Hg and In have been reported. This is the one in I-42m, and the one in I-4 is calculated apart."]}, "structure": {"cell": {"a": 6.235, "c": 12.778}, "sites": [["Hg", "2a", 0, 0, 0], ["In", "4d", 0, 0.5, 0.25], ["Te", "8i", 0.2738, 0.2738, 0.1161]], "relaxed_in": "r²SCAN0", "starting_structure": "a guess, made by ordering Hg and In as in a defect stannite, in the cell of an entry of the Crystallography Open Database"}, "values": {"electronic_permittivity": 8.09, "static_permittivity": 12.4, "refractive_index": 2.844, "birefringence": 0.0, "lowest_optical_vibration_at_Γ_in_cm⁻¹": 40, "highest_vibration_at_Γ_without_the_longitudinal_shift_in_cm⁻¹": 183, "highest_vibration_at_Γ_with_the_longitudinal_shift_in_cm⁻¹": 197}, "notes_on_the_results": {"notes": ["Our DFT code calculated the response to a field and the vibrations at Γ by perturbation theory in r²SCAN0, for the relaxed crystal. The force constants come from a coarser k-mesh than usual, and are corrected by the change that r²SCAN shows between the two. The field's k-mesh was a little too coarse. So the response is corrected by two thirds of the change that r²SCAN shows from that mesh to a converged one, since HSE06's electronic permittivity changed by about that share in our tests. Uncorrected, its mean is 7.93.", "Electronic permittivity ε∞, with the ions held: 8.09 in the plane of a and b and 8.09 along c, with a mean of 8.09. Well below the gap and above the vibrations, the mean gives a refractive index of 2.844, and the birefringence is 0.000.", "Born charges in e, as means over directions: Hg +2.70 (principal values +2.52, +2.52 and +3.05), In +2.82, Te −2.09 (principal values −2.69, −2.41 and −1.15).", "Static permittivity, with the ions free and the cell held: 11.6 in the plane of a and b and 14.1 along c, with a mean of 12.4. Of the 4.35 that the ions add to the mean, 1.38 comes from the vibration at 49 cm⁻¹ (kinetic energy 64% Hg and 33% Te), 1.00 from that at 120 cm⁻¹ (60% Te and 32% Hg) and 0.76 from that at 160 cm⁻¹ (53% Te and 47% In). The polar vibrations' mean frequency, weighted by what each adds and taken over inverse squares, is 75 cm⁻¹.", "Optical vibrations at Γ, without the longitudinal shift, in cm⁻¹: 40* (×2), 49*, 57, 66* (×2), 98, 120* (×2), 123*, 134, 135, 160* (×2), 161* (×2), 176, 183*. Those marked * are infrared-active. The lowest one's kinetic energy is 42% Hg, 33% Te and 25% In, and the highest one's 72% In and 27% Te. With the field that a long polar wave brings, the highest frequency in any direction is 197 cm⁻¹."]}, "run_times": {"this_calculation": ["Our DFT code, r²SCAN0 DFPT Γ-point phonons with their ground state (7 atoms, 32 k-points): 12 min on 16 vCPUs (AMD EPYC).", "Our DFT code, r²SCAN DFPT Γ-point phonons with their ground state (7 atoms, 32 k-points): 6.2 min on 4 vCPUs (Intel Xeon).", "Our DFT code, r²SCAN DFPT Γ-point phonons with their ground state (7 atoms, 5×5×5 k-mesh): 1.8 min on 16 vCPUs (AMD EPYC).", "Our DFT code, r²SCAN0 single point (7 atoms, 32 k-points): 23 s on 16 vCPUs (AMD EPYC).", "Our DFT code, r²SCAN0 DFPT permittivity and Born charges with their ground state (7 atoms, 32 k-points): 4.9 min on 16 vCPUs (AMD EPYC).", "Our DFT code, r²SCAN0 DFPT permittivity and Born charges with their ground state (7 atoms, 147 k-points): 5.2 h on 32 vCPUs (AMD EPYC).", "Our DFT code, r²SCAN DFPT permittivity and Born charges with their ground state (7 atoms, 32 k-points): 71 s on 4 vCPUs (AMD EPYC).", "Our DFT code, r²SCAN DFPT permittivity and Born charges with their ground state, 2 runs (7 atoms): 91 s (147 k-points) and 2.4 min (5×5×5 k-mesh, 8×8×8 non-uniform k-mesh for the field's response in a reduced basis) on 16 vCPUs (AMD EPYC).", "Together these used 173 vCPU-hours."]}}